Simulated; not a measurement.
{"step": "CCHCH2CHC* + O* → CCHCHCHC* + OH*", "face": "Pt(111)", "about": "Part of a network of reactions for the thermal atomic layer deposition of Pt on itself. The slab was cut from the crystal at rev-vdW-DF2's lattice (a = 3.954 Å), and is 6.8 Å thick, with its lowest 50% of atoms held. In rev-vdW-DF2's tests of this slab with Cl, CO and an adatom, a finer k-mesh than the energies' moved an energy of adsorption by up to 0.02 eV (1.5%), a wider cell (where the site was the same) by 0.03 eV (1.7%), and more held layers by 0.04 eV (2.7%), where the percentages are of those energies' mean size.", "method": "Plane-wave PAW DFT in our DFT code. rev-vdW-DF2 made the structures and vibrations, from starts that learned potentials proposed, and r²SCAN+rVV10, optB88-vdW and RPBE are single points on those structures. optB88-vdW is close kin to rev-vdW-DF2, so their agreement shows little, and RPBE has no dispersion, so it binds large fragments too weakly. A star marks what is adsorbed. Each fragment is alone in its cell on a clean face, where a film that grows is crowded and rough. Energies are electronic, with no zero-point energy unless they say so. The slab is Pt76, with its lowest 38 atoms held, in a cell of 1.29 nm² by 25 Å, with a dipole correction. Its k-mesh is 2×2 shifted for structures and 3×3 shifted for energies, which are extrapolated from a Gaussian smearing of 0.2 eV. Each energy had a search for lower electronic states. rev-vdW-DF2's also tested for a magnet, and the other methods have spin only where it found one. Wavenumbers are with the slab held still, so by the reduced mass the stretch of a bond to one of its atoms is too low, by up to about half where that atom is much the lighter. Reactants and products are each at their lowest found, and apart, from runs that aren't among those timed here. Atoms count as bonded within 1.22 times the sum of their covalent radii plus 0.1 Å, and hollows of different stacking aren't told apart.", "search": "The learned potential PET-MAD began 18 scans and 40 guesses with the bonds half made, and refined the lowest, which it also tried at 24 other places. Another learned potential climbed from 32 copies of the lowest tops. DFT tried 3 of the lowest paths, and a lower one may exist. Moves between sites and conformers are taken to be faster than the step. One calculator jumped between all these structures, which is the likely cause of any warning on its trajectory's energy.", "known_errors": ["Against 15 barriers of small molecules on Ru, Rh, Ir and NiAl, derived from measurements (three are those of functionals that match molecular beams, one of them RPBE), the mean absolute error was 0.41 eV (46% of the mean size) in rev-vdW-DF2, 0.50 (55%) in r²SCAN+rVV10, 0.35 (39%) in optB88-vdW and 0.16 (18%) in RPBE. On average rev-vdW-DF2 put the 7 from the gas 0.56 eV (77%) too low, the 5 splittings on the surface 0.29 eV (31%) too low and the 3 recombinations 0.28 eV (22%) too high. In rev-vdW-DF2, 29 differences between them of over 0.2 eV (0.87 on average) were 58% off, and 86% had the right sign. So rev-vdW-DF2 missed our pass mark (0.2 eV and 25%, with differences under 50% off and 85% right in sign). RPBE met it. Trends between faces are barely tested. No measured case had a halogen, a precursor or a large ligand, or was on Mo or a silicide.", "A random 162 steps were searched again on PET-MAD alone, about three times as hard and from another seed. In rev-vdW-DF2 its top was over 0.1 eV lower (about 14% of a typical barrier) in 24, and that much higher in 11. Only 10 of the lower ones were converged saddles that lead to the products, and those were at most 0.5 eV lower.", "As a test of the program alone, VASP made r²SCAN+rVV10 single points on the same structures for 1099 steps of smaller fragments without spin. Its barriers differed from our DFT code's by a mean 0.004 eV (0.6% of their mean size), and by at most 0.03."], "outcome": "The top is a saddle that was converged on DFT's forces, with a negative curvature along its mode. DFT relaxations from its two sides gave the structures before and after it. Those could stop at 0.05 eV/Å, so either may be a shelf and no true minimum.", "top_above_the_reactants_eV": {"rev-vdW-DF2": 1.46, "r²SCAN+rVV10": 1.68, "optB88-vdW": 1.44, "RPBE": 1.35, "range": "0.33 eV, 22% of their mean size (0.24 eV without RPBE)"}, "reaction_energy_eV": {"rev-vdW-DF2": 0.15, "r²SCAN+rVV10": 0.36, "optB88-vdW": 0.04, "RPBE": -0.1, "range": "0.46 eV, 283% of their mean size (0.32 eV without RPBE)", "signs": "differ, but only by RPBE's"}, "rates": {"about": "By transition-state theory, at kT/h over the highest in free energy of the top and the two sides, with no tunnelling, diffusion or count of equivalent paths. Where two fragments meet, a constant is per site, and is to be multiplied by both coverages. The adsorbate's atoms vibrate harmonically on a rigid slab, with imaginary modes and those under 50 cm⁻¹ raised to that, which understates the entropy of what is loosely bound.", "°C": [200, 300, 400], "forward": {"rev-vdW-DF2_zero_point_change_to_the_top_eV": -0.12, "rev-vdW-DF2_prefactor_over_the_top_at_300_°C_per_s": "1.6e+13", "log10_rate_constant_per_s": {"rev-vdW-DF2": [-1.2, 1.4, 3.2], "r²SCAN+rVV10": [-3.5, -0.6, 1.5], "optB88-vdW": [-0.9, 1.6, 3.3], "RPBE": [0.0, 2.4, 4.0], "range": [3.5, 3.0, 2.5], "range_without_RPBE": [2.6, 2.2, 1.8]}}, "backward": {"rev-vdW-DF2_zero_point_change_to_the_top_eV": -0.08, "rev-vdW-DF2_prefactor_over_the_top_at_300_°C_per_s": "1.3e+12", "log10_rate_constant_per_s": {"rev-vdW-DF2": [-1.0, 1.2, 2.8], "r²SCAN+rVV10": [-1.1, 1.2, 2.8], "optB88-vdW": [-1.9, 0.5, 2.2], "RPBE": [-2.5, 0.0, 1.8], "range": [1.5, 1.2, 1.0], "range_without_RPBE": [0.9, 0.7, 0.6]}}}, "in_rev-vdW-DF2": {"apart": {"CCHCH2CHC*": "C to 3 Pt (×2); C to 1 Pt (×2)", "O*": "O to 3 Pt", "CCHCHCHC*": "C to 3 Pt (×2)", "OH*": "O to 2 Pt"}, "along_the_path": {"before": {"eV_against_the_top_on_the_structures_mesh": -1.29, "parting_C4–H6_Å": 1.1, "forming_H6–O10_Å": 3.56, "bonded": "C to 3 Pt (×2); C to 1 Pt (×2); O to 3 Pt"}, "top": {"eV_against_the_top_on_the_structures_mesh": 0.0, "parting_C4–H6_Å": 1.21, "forming_H6–O10_Å": 1.5, "bonded": "C to 3 Pt (×2); C to 1 Pt (×2); O to 1 Pt"}, "after": {"eV_against_the_top_on_the_structures_mesh": -1.24, "parting_C4–H6_Å": 2.66, "forming_H6–O10_Å": 0.98, "bonded": "C to 3 Pt (×2); O to 1 Pt"}}, "at_the_top": {"bonds_to_the_slab_Å": {"C1–Pt(s)": [1.98, 2.0, 2.11], "C2–Pt(s)": [2.27], "C7–Pt(s)": [2.27], "C9–Pt(s)": [1.98, 2.0, 2.11], "O10–Pt(s)": [1.86]}, "own_bonds_Å": {"C1–C2": 1.41, "C2–C4": 1.49, "C4–H6": 1.21, "C4–C7": 1.49, "C7–C9": 1.41}, "bader_charge_e": -0.76, "bader_charges_e": {"C1": -0.24, "C2": -0.03, "C4": -0.05, "C7": -0.03, "C9": -0.24, "O10": -0.66}, "work_function_eV": {"clean": 5.95, "with_it": 5.38}, "d_band_centre_of_the_bonded_atoms_when_clean_eV": -2.18, "moment_of_the_cell_μB": 0.73, "largest_move_of_a_slab_atom_Å": 0.23, "wavenumbers_cm-1": "528i 111 197 233 294 329 380 403 443 443 546 584 630 766 807 844 870 892 1009 1169 1178 1195 1301 1311 1352 1360 1546 2946 3042 3044", "structure_Å": "C1 0.00 0.00 1.17; C2 -0.47 0.87 2.17; H3 -1.37 0.57 2.73; C4 0.29 2.01 2.76; H5 0.32 1.96 3.87; H6 -0.42 2.97 2.59; C7 1.59 2.40 2.17; H8 2.14 3.17 2.73; C9 2.29 1.70 1.17; O10 -1.23 4.10 2.05; Pt(s) -0.66 -1.55 0.14; Pt(s) -1.07 1.42 0.05; Pt(s) 1.69 0.11 0.11; Pt(s) 1.24 3.14 0.05; Pt(s) 3.96 1.89 0.13; Pt(s) -1.33 4.18 0.19"}}, "doubts": ["Some of these results are doubtful; see the notes after them."], "notes_on_the_results": {"doubts": ["The top has a moment in r²SCAN+rVV10 that differs from rev-vdW-DF2's by over 2 μB, so that energy may include the slab's own magnetism."]}, "run_times": ["a search for a fragment's poses with the learned potential PET-MAD (85 atoms): 705 s on 16 vCPUs (Intel Xeon).", "a search for a step's saddles with the learned potential PET-MAD (86 atoms): 987 s on 16 vCPUs (AMD EPYC).", "rev-vdW-DF2 search for a saddle and its ends in our DFT code, with the learned potential PET-MAD choosing the steps (86 atoms): 1,309 s on 16 vCPUs (AMD EPYC).", "rev-vdW-DF2 relaxation of a slab in our DFT code (76 atoms): 85 s on 16 vCPUs (Intel Xeon).", "rev-vdW-DF2 single point on a slab in our DFT code, with a search for lower electronic states, 3 runs (76 to 86 atoms): 26 to 976 s each on 16 vCPUs (AMD EPYC).", "r²SCAN+rVV10 single point on a slab in our DFT code, with a search for lower electronic states, 2 runs (76 to 86 atoms): 201 to 1,020 s each on 16 vCPUs (AMD EPYC).", "optB88-vdW single point on a slab in our DFT code, with a search for lower electronic states, 2 runs (76 to 86 atoms): 106 to 593 s each on 16 vCPUs (AMD EPYC).", "RPBE single point on a slab in our DFT code, with a search for lower electronic states, 2 runs (76 to 86 atoms): 88 to 835 s each on 16 vCPUs (Intel Xeon).", "searches for saddles and their ends with a learned potential, and not DFT (86 atoms): 20 s on one shared H100.", "rev-vdW-DF2 force constants of an adsorbate by finite differences in our DFT code, 2 runs (86 atoms): 862 to 871 s each on 16 vCPUs (AMD EPYC, Intel Xeon)."]}